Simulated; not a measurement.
{"formula": "Cr3Rh", "space_group": "Pm-3n", "property": "shifts of the vibrations at Γ with pressure", "method": {"name": "harmonic modes at Γ, from force constants by displacements in r²SCAN, in cells with 2% less and more volume, with the shape and atoms relaxed, in the same magnetic order", "program": "The DFT code, with our own scripts for the modes and their slopes", "known_error": "In our only test on a metal, Sb, the slope was nearly twice the measured one, while in 14 insulators without moments, half of 62 measured slopes, all under 10 cm⁻¹ per GPa, were met within 0.4."}, "notes": ["A Grüneisen parameter is −d ln ν/d ln V, and a slope is that times the frequency over the bulk modulus, both at zero pressure and 0 K.", "In our tests, two codes' Grüneisen parameters differed by up to 0.15 for lines above 170 cm⁻¹, and mostly by up to 0.4 for those from 90 to 150, and none under 90 was compared. For a line near 90 cm⁻¹ that pressure softens fast, they were −5.9 and −4.4.", "In our tests on 20 non-magnetic metals in r²SCAN, 1.5 times the k-points along each axis changed the highest line's Grüneisen parameter by 3% or less in 18, and by 10 and 14% in the other two.", "The magnetic order lowers the symmetry, and so splits some lines. Their means are given.", "The k-points can move a metal's low modes far: in our tests a denser mesh raised one by half in one metal, and made a large imaginary one real in another.", "The remaining notes are on the crystal's structure and ground state.", "r²SCAN puts the magnetic metals Cr, Fe and Co too low in energy beside many of their compounds, so one that has been made can seem unstable, most of all where that element is among its competing phases.", "r²SCAN can give a metal moments that are too large, or that the real one lacks, and can choose the wrong order."], "caution": "Some of these results are doubtful; see the notes after them.", "values": {"highest_mode_slope_cm-1_per_GPa": 2.6, "highest_mode_gruneisen_parameter": 1.13, "least_gruneisen_parameter_of_modes_from_50_cm-1": 1.07, "modes": [{"frequency_cm-1": 128, "symmetry": "T2u", "allowed_in": "neither Raman nor infrared", "gruneisen_parameter": 1.6, "slope_cm-1_per_GPa": 1.7, "kinetic_energy_and_motion": "Rh 73%, Cr 27%"}, {"frequency_cm-1": 152, "symmetry": "T1u", "allowed_in": "infrared", "gruneisen_parameter": 1.9, "slope_cm-1_per_GPa": 2.5, "kinetic_energy_and_motion": "Cr 100%"}, {"frequency_cm-1": 196, "symmetry": "T1g", "allowed_in": "neither Raman nor infrared", "gruneisen_parameter": 2.43, "slope_cm-1_per_GPa": 4.1, "kinetic_energy_and_motion": "Cr 100%"}, {"frequency_cm-1": 202, "symmetry": "T1u", "allowed_in": "infrared", "gruneisen_parameter": 1.89, "slope_cm-1_per_GPa": 3.3, "kinetic_energy_and_motion": "Rh 60%, Cr 40%"}, {"frequency_cm-1": 225, "symmetry": "T2g", "allowed_in": "Raman", "gruneisen_parameter": 2.29, "slope_cm-1_per_GPa": 4.4, "kinetic_energy_and_motion": "Cr 100%"}, {"frequency_cm-1": 239, "symmetry": "T2u", "allowed_in": "neither Raman nor infrared", "gruneisen_parameter": 1.96, "slope_cm-1_per_GPa": 4.0, "kinetic_energy_and_motion": "Cr 73%, Rh 27%"}, {"frequency_cm-1": 251, "symmetry": "A2g", "allowed_in": "neither Raman nor infrared", "gruneisen_parameter": 1.07, "slope_cm-1_per_GPa": 2.3, "kinetic_energy_and_motion": "Cr 100%"}, {"frequency_cm-1": 274, "symmetry": "Eg", "allowed_in": "Raman", "gruneisen_parameter": 1.13, "slope_cm-1_per_GPa": 2.6, "kinetic_energy_and_motion": "Cr 100%"}], "bulk_modulus_GPa": 117}, "structure": {"cell": {"a": 4.747}, "sites": [["Cr", "6c", 0.25, 0, 0.5], ["Rh", "2a", 0, 0, 0]], "relaxed_in": "r²SCAN", "starting_structure": "a calculated one from the Materials Project"}, "ground_state": {"method": "r²SCAN", "program": "dft", "energy_above_hull_meV_per_atom": 142, "magnetic_order": "antiferromagnetic"}, "notes_on_the_results": {"notes": ["If it's really a metal, free electrons largely hide the infrared lines.", "A separate calculation of its harmonic spectrum, by frozen waves, found no imaginary mode at its own wavevectors.", "The remaining notes are on the crystal's structure and ground state.", "In its magnetic order, a distortion strains the crystal by up to 1.1%, which is averaged out in the structure that is given."]}, "run_times": {"this_property": ["r²SCAN relaxation in a fixed cell, 5 runs (8 atoms, 864 k-points, spin-polarised): from 13 s (1 step) to 37 s (3 steps) on 16 vCPUs, summing to 1.7 min.", "r²SCAN finite-difference Γ-point phonons with their ground state, 3 runs (8 atoms, 864 k-points, spin-polarised): 8.4 to 11 min each on 16 vCPUs, summing to 30 min.", "Together these used 8.5 vCPU-hours."]}}